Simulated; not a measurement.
{"material": "amorphous Hf₄₇Zr₄₀Ti₁₃ oxide", "family": "amorphous high-κ oxides", "design": {"base": "Hf", "second": "Ti", "second_percent": 13, "third": "Zr", "third_percent": 40, "fourth": null, "fourth_percent": 0, "nitrogen": 0}, "nominal_atomic_percent": {"Hf": 15.67, "O": 66.67, "Ti": 4.33, "Zr": 13.33}, "method": "One cell of this glass, which learned potentials quenched from the melt and DFT then relaxed. One cell's values scatter about the glass's. Springs kept the hot anions from pairing. So fast a quench leaves more disorder than a real glass has, and the composition may really crystallise or unmix. VASP then calculated the cells in r²SCAN+rVV10 at one k-point, without spin. A learned potential proposes how the ions follow a strain or a field, and directions in which it slides are pinned. That can leave one cell's modulus a fifth too high. The moduli are Voigt's averages, an upper bound. Neighbours are counted within 1.32 times the cation's usual distance to its three nearest anions, and their means are over the cations. The mean bond length averages each kind of bond's median. The formation energy is from the elements' crystals and molecules, with no correction. The electrons' responses are plain r²SCAN's. The spectrum is of independent electrons on a finer mesh, with the empty bands raised by HSE06's shift. Tauc's line is fitted where α is 30,000 to 200,000 per cm, and no gap is given where it ends well below the cells' lowest transitions. The index is at 633 nm, from ε∞ in a finite field, with that spectrum's dispersion.", "check_against_measurements": {"summary": "Against measurements on dense films and bulk glasses of oxides and oxynitrides, this method's mean error, and its root-mean-square error in a change, were: density 1% low and 5% (45 cases); Young's modulus 18% low and 21% (29 cases); index 1% high and 3% (34 cases); dielectric constant κ 3% low and 37% (76 cases); Tauc gap 13% low and 23% (31 cases, and 1 with no value). Over amorphous materials of all sorts, they were 1% high and 2% for 50 bond lengths, and 1% high and 13% for 53 coordination numbers. No formation energy or thermal conductivity was compared.", "properties": {"density": {"bar": "met", "least_change_taken_as_resolved": "12%"}, "Young's modulus": {"bar": "missed, with an error in a change of 21% (23% among films), against a bar of 11% and 64% for predicting no change", "least_change_taken_as_resolved": "26%"}, "refractive index": {"bar": "missed, with an error in a change of 4.1% among films, against a bar of 3.5% and 19% for predicting no change", "least_change_taken_as_resolved": "7%"}, "dielectric constant κ": {"bar": "missed, with an error in a change of 37% (45% among films), against a bar of 15% and 90% for predicting no change", "least_change_taken_as_resolved": "57%"}, "Tauc gap": {"bar": "missed, with an error in a change of 23%, against a bar of 9% and 39% for predicting no change", "least_change_taken_as_resolved": "26%"}, "mean bond length": {"bar": "missed, with an error in a change of 2.7% among films, against a bar of 2% and 22% for predicting no change", "least_change_taken_as_resolved": "4%"}, "mean coordination number": {"bar": "missed, with an error in a change of 13% (15% among films), against a bar of 10% and 69% for predicting no change", "least_change_taken_as_resolved": "17%"}}}, "known_limit": "In the comparison with measurements, five of nine films with much La or Zr had a calculated κ of 1.6 to 1.8 times the measured one, though two of LaLuO₃ had a third too little. So a rise in κ that comes from adding either may not be real.", "atoms_in_the_cell": {"Hf": 16, "O": 66, "Ti": 4, "Zr": 13}, "density_g_per_cm3": 7.552, "youngs_modulus_gpa": 146.855, "mean_coordination": 6.485, "mean_bond_length_angstrom": 2.108, "formation_energy_ev_per_atom": -3.672, "static_dielectric_constant": 22.861, "refractive_index": 2.209, "tauc_gap_ev": 4.365, "bulk_modulus_gpa": 137.396, "shear_modulus_gpa": 55.549, "electronic_dielectric_constant": 4.712, "hse06_gap_between_levels_at_gamma_ev": 4.455, "failures": [], "structure_from_the_learned_potential": {"cubic_cell_side_angstrom": 10.54, "positions_angstrom": {"Hf": [[5.481, 10.168, 0.343], [9.621, 5.346, 5.596], [6.049, 8.78, 7.697], [2.868, 9.463, 8.54], [9.472, 3.961, 8.56], [8.738, 8.638, 9.183], [8.201, 1.191, 9.852], [3.528, 6.825, 1.517], [1.068, 4.471, 2.829], [0.293, 8.025, 3.965], [3.831, 4.233, 4.464], [2.487, 1.486, 4.462], [3.615, 5.769, 8.735], [6.594, 6.914, 3.697], [8.473, 9.072, 2.072], [5.815, 3.213, 9.393]], "O": [[5.637, 0.498, 2.295], [9.375, 1.269, 7.225], [5.392, 6.384, 2.122], [9.69, 5.326, 9.901], [1.297, 3.216, 1.225], [8.357, 5.236, 7.302], [8.246, 8.869, 7.276], [1.658, 7.688, 2.115], [5.523, 3.208, 3.868], [7.767, 5.378, 4.591], [5.044, 6.905, 7.483], [9.585, 3.553, 2.729], [9.781, 10.491, 9.337], [7.729, 2.826, 8.707], [3.68, 2.725, 5.928], [4.349, 0.614, 4.931], [1.048, 0.822, 0.652], [9.288, 2.772, 0.139], [8.039, 1.368, 4.211], [4.484, 7.856, 4.11], [2.963, 5.34, 2.894], [1.897, 8.731, 10.2], [5.159, 1.746, 8.163], [0.552, 1.465, 3.619], [10.527, 9.527, 2.512], [5.194, 5.693, 4.957], [6.746, 8.687, 0.98], [10.498, 5.7, 1.617], [2.827, 3.86, 8.745], [7.08, 7.445, 9.196], [6.795, 9.049, 3.657], [0.317, 5.933, 4.102], [2.313, 0.845, 8.723], [6.575, 10.282, 6.205], [6.313, 1.586, 0.134], [9.377, 3.361, 5.334], [6.825, 7.514, 5.814], [1.814, 7.965, 5.369], [1.023, 9.6, 7.424], [4.701, 6.56, 10.285], [4.712, 9.218, 9.282], [3.372, 2.576, 3.021], [0.339, 4.777, 7.15], [6.939, 4.899, 10.385], [0.58, 2.645, 8.667], [7.765, 6.381, 1.84], [4.321, 3.335, 0.302], [6.62, 3.353, 6.065], [4.095, 9.138, 6.831], [2.349, 5.982, 10.489], [8.588, 0.454, 1.277], [7.115, 3.416, 2.035], [5.283, 4.627, 8.127], [8.786, 7.832, 3.73], [9.672, 9.785, 5.087], [4.046, 8.888, 1.569], [9.422, 8.158, 0.528], [3.621, 0.748, 0.562], [7.084, 10.101, 9.264], [2.64, 10.269, 3.37], [2.445, 7.323, 7.907], [10.376, 7.503, 8.706], [3.063, 5.283, 6.354], [1.748, 3.665, 4.665], [1.237, 1.555, 6.232], [9.96, 7.354, 5.978]], "Ti": [[0.377, 0.814, 8.062], [0.76, 7.838, 7.102], [6.49, 6.638, 0.354], [7.979, 9.079, 5.437]], "Zr": [[1.991, 9.747, 1.479], [4.713, 9.756, 3.555], [10.2, 1.693, 1.782], [3.69, 7.283, 5.883], [5.566, 1.642, 6.274], [1.922, 3.487, 6.954], [7.613, 3.302, 4.047], [9.775, 1.322, 5.24], [6.465, 5.425, 6.642], [5.22, 2.438, 1.958], [8.687, 4.655, 1.15], [2.453, 2.287, 10.326], [0.547, 6.904, 0.103]]}}, "structure_relaxed_by_dft": {"cubic_cell_side_angstrom": 10.516, "positions_angstrom": {"Hf": [[5.468, 10.141, 0.334], [9.603, 5.344, 5.599], [6.032, 8.758, 7.679], [2.862, 9.431, 8.503], [9.454, 3.95, 8.551], [8.71, 8.61, 9.177], [8.173, 1.19, 9.808], [3.519, 6.804, 1.521], [1.059, 4.44, 2.848], [0.307, 8.008, 3.934], [3.827, 4.224, 4.457], [2.477, 1.472, 4.454], [3.606, 5.765, 8.722], [6.582, 6.888, 3.685], [8.446, 9.07, 2.074], [5.803, 3.212, 9.371]], "O": [[5.636, 0.484, 2.283], [9.355, 1.304, 7.234], [5.385, 6.346, 2.109], [9.676, 5.323, 9.886], [1.287, 3.204, 1.228], [8.345, 5.227, 7.301], [8.239, 8.858, 7.262], [1.654, 7.677, 2.117], [5.507, 3.195, 3.867], [7.757, 5.375, 4.592], [5.022, 6.896, 7.466], [9.554, 3.529, 2.724], [9.758, 10.454, 9.311], [7.704, 2.828, 8.676], [3.674, 2.712, 5.911], [4.345, 0.613, 4.904], [1.039, 0.823, 0.622], [9.259, 2.771, 0.125], [7.974, 1.359, 4.266], [4.473, 7.82, 4.08], [2.947, 5.324, 2.896], [1.906, 8.714, 10.175], [5.155, 1.748, 8.126], [0.542, 1.473, 3.612], [10.495, 9.528, 2.49], [5.185, 5.678, 4.95], [6.745, 8.663, 0.952], [10.477, 5.671, 1.631], [2.828, 3.855, 8.733], [7.053, 7.414, 9.156], [6.781, 9.013, 3.632], [0.326, 5.918, 4.103], [2.313, 0.838, 8.695], [6.554, 10.245, 6.19], [6.294, 1.58, 0.122], [9.369, 3.363, 5.305], [6.812, 7.499, 5.804], [1.807, 7.953, 5.35], [1.012, 9.579, 7.403], [4.687, 6.562, 10.265], [4.694, 9.196, 9.25], [3.351, 2.574, 3.019], [0.341, 4.76, 7.142], [6.936, 4.89, 10.357], [0.595, 2.639, 8.671], [7.748, 6.371, 1.843], [4.315, 3.336, 0.307], [6.613, 3.364, 6.053], [4.081, 9.122, 6.794], [2.341, 5.97, 10.468], [8.553, 0.457, 1.254], [7.087, 3.41, 2.028], [5.269, 4.627, 8.116], [8.781, 7.814, 3.717], [9.661, 9.77, 5.068], [4.053, 8.864, 1.559], [9.393, 8.128, 0.535], [3.613, 0.746, 0.566], [7.064, 10.069, 9.238], [2.625, 10.23, 3.367], [2.442, 7.312, 7.881], [10.357, 7.497, 8.687], [3.054, 5.268, 6.345], [1.742, 3.65, 4.674], [1.236, 1.54, 6.225], [9.924, 7.353, 5.958]], "Ti": [[0.391, 0.807, 8.06], [0.747, 7.819, 7.081], [6.474, 6.622, 0.35], [7.977, 9.053, 5.436]], "Zr": [[1.995, 9.74, 1.463], [4.707, 9.726, 3.543], [10.177, 1.68, 1.765], [3.679, 7.258, 5.862], [5.569, 1.637, 6.234], [1.93, 3.469, 6.942], [7.596, 3.304, 4.045], [9.75, 1.334, 5.243], [6.454, 5.422, 6.638], [5.204, 2.423, 1.953], [8.664, 4.641, 1.157], [2.436, 2.302, 10.296], [0.534, 6.88, 0.114]]}}, "run_times": ["melt and quench on the learned potential PET-MAD-S 1.6 (with VASP's single points, to correct its pressure), 6 runs (99 to 102 atoms): 4,411 to 9,282 s each on 4 vCPUs (AMD EPYC, Intel Xeon).", "r²SCAN+rVV10 relaxation in VASP, 6 runs (99 to 102 atoms): 342 to 753 s each on 16 vCPUs (AMD EPYC).", "r²SCAN response to a field in VASP, 4 runs (99 to 102 atoms): 1,012 to 1,891 s each on 16 vCPUs (AMD EPYC, Intel Xeon).", "r²SCAN+rVV10 force constants in VASP, 4 runs (99 to 102 atoms): 880 to 944 s each on 16 vCPUs (AMD EPYC).", "r²SCAN+rVV10 elastic constants in VASP, 6 runs (99 to 102 atoms): 986 to 2,617 s each on 16 vCPUs (AMD EPYC).", "HSE06 levels in VASP, 4 runs (99 to 102 atoms): 157 to 264 s each on 16 vCPUs (AMD EPYC, Intel Xeon).", "r²SCAN optical spectrum in VASP, 4 runs (99 to 102 atoms): 582 to 1,107 s each on 16 vCPUs (AMD EPYC, Intel Xeon)."]}